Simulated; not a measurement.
{"formula": "MgZr2N3", "space_group": "Pnma", "property": "plasma frequency and Fermi velocity", "method": {"name": "r²SCAN", "program": "The DFT code and BoltzTraP2 26.3.1", "known_error": "In our tests on 28 metals, its plasma frequencies missed the measured ones by 13% in the median and were mostly too high, most of all in the magnets Fe and FeSn, at 1.7 and 2.6 times the measured."}, "notes": ["BoltzTraP2 interpolated the bands from 2300 irreducible k-points. The sums over the Fermi surface are at 300 K, without spin–orbit coupling. The plasma frequency is Drude's, unscreened. All electrons are taken to have one mean free path λ, which isn't calculated. Correlations that make electrons heavier are left out."], "values": {"plasma_frequency_eV": 4.61, "rms_fermi_velocity_1e5_m_per_s": 7.39, "resistivity_times_mean_free_path_1e-16_ohm_m2": 18.0, "lowest_plasma_frequency_eV": 3.8, "highest_plasma_frequency_eV": 5.8, "resistivity_times_mean_free_path_along_best_axis_1e-16_ohm_m2": 12.2, "resistivity_times_mean_free_path_along_worst_axis_1e-16_ohm_m2": 24.9}, "structure": {"cell": {"a": 6.401, "b": 4.525, "c": 9.586}, "sites": [["Mg", "4c", 0.1206, 0.25, 0.0811], ["Zr", "4c", 0.1231, 0.25, 0.7537], ["Zr", "4c", 0.1283, 0.25, 0.4166], ["N", "4c", 0.3706, 0.25, 0.5862], ["N", "4c", 0.3735, 0.25, 0.9175], ["N", "4c", 0.3781, 0.25, 0.2503]], "relaxed_in": "r²SCAN", "starting_structure": "a calculated one from the Alexandria database"}, "ground_state": {"method": "r²SCAN", "program": "dft", "energy_above_hull_meV_per_atom": 5, "magnetic_order": "none"}, "notes_on_the_results": {"notes": ["The plasma frequency is 5.80 eV along b, 3.96 along c and 3.80 along a, with a root mean square of 4.61. On their own k-mesh, these sums have 0.17 states per eV and atom at the Fermi level.", "The resistivity times λ is 12.2 × 10⁻¹⁶ Ω m² along b, 22.5 along c and 24.9 along a, with a harmonic mean of 18.0."]}, "run_times": {"this_property": ["r²SCAN single point with band energies, 11 runs (24 atoms, 168 k-points): from 12 s (bands at 60 k-points) to 55 s (bands at 767 k-points) on 16 vCPUs (AMD EPYC), summing to 6.5 min.", "BoltzTraP2, band interpolation and Boltzmann transport, 5 runs (24 atoms, 6 bands): from 6 s (60 irreducible k-points) to 32 s (2,300 irreducible k-points) on 4 vCPUs (AMD EPYC), summing to 59 s.", "Together these used 1.8 vCPU-hours."]}}